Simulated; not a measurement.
{"formula": "CuP3O8", "space_group": "C2/m", "property": "relaxed structure and formation energy", "method": {"name": "r²SCAN", "program": "dft", "known_error": "On oxides and halides in our tests, it missed measured formation enthalpies by 0.07 eV per atom and volumes by 1% on average. Its competing phases and elements may have used any of our builds. Put on one zero, their energies agreed within 0.13 meV per atom in nine of ten, but about one magnetic run in fifty ended in another state."}, "notes": ["The hull is built from a list of measured and predicted phases of these elements, in the same method. Most of those were relaxed by a learned potential and then loosely by DFT, which in a few left the potential's cell as it was.", "In our tests the cohesive energies of 22 transition metals missed by 0.4 eV per atom on average, and a compound carries its elements' errors in proportion.", "A label such as P1 counts that element's sites, in the structure's order.", "The formation energy is relative to fcc Cu, black P (measured enthalpies usually start from red P or else from white P, which lies higher) and O₂ molecules.", "Our list of phases has no other structure of this formula, so none was compared.", "r²SCAN binds monovalent Cu in oxides too weakly against divalent Cu and the metal, by about 0.1 eV for each Cu atom in our test against measurement. So it makes Cu₂O unstable against CuO and Cu, though the real one is stable.", "r²SCAN puts Cu's and Ag's filled d levels too high, so such a compound's gap is typically 0.8 to 1.5 eV too narrow, and can close."], "caution": "Some of these results are doubtful; see the notes after them.", "values": {"formation_energy_eV_per_atom": -1.903, "energy_above_hull_meV_per_atom": 77, "cohesive_energy_eV_per_atom": 4.97, "band_gap_eV": 2.68, "gap_is_direct": false, "least_direct_gap_eV": 2.81, "density_g_per_cm3": 3.23, "volume_Å3_per_atom": 12.2, "magnetic_order": "none", "dimensions_of_bonding": 3, "is_polar": false, "nearest_neighbours_Å": {"P–O": 1.48, "Cu–O": 1.83}, "neighbours": {"Cu": "2 O at 1.83 Å (180° apart)", "P1": "6 O (2 at 1.67 and 4 at 1.70 Å)", "P2": "4 O (1 at 1.48, 1 at 1.55 and 2 at 1.56 Å)", "O1": "2 P at 1.55 and 1.67 Å (144° apart)", "O2": "1 P at 1.48 Å and 1 Cu at 1.83 Å (P–O–Cu 146°)", "O3": "2 P at 1.56 and 1.70 Å (138° apart)"}, "lowest_mixture_of_other_formulas": [{"formula": "CuP4O11", "space_group": "P-1", "share_of_atoms": 0.889, "formation_energy_eV_per_atom": -2.038, "structure_is_from": "the Materials Project"}, {"formula": "CuP2O6", "space_group": "C2/c", "share_of_atoms": 0.083, "formation_energy_eV_per_atom": -1.973, "structure_is_from": "the Materials Project"}, {"formula": "Cu2P", "space_group": "Fm-3m", "share_of_atoms": 0.028, "formation_energy_eV_per_atom": -0.123, "structure_is_from": "Alexandria"}], "energy_above_that_mixture_meV_per_atom": 77}, "structure": {"cell": {"a": 7.655, "b": 4.846, "c": 8.036, "beta": 100.86}, "sites": [["Cu", "2a", 0, 0, 0], ["P", "2c", 0, 0, 0.5], ["P", "4i", 0.3156, 0, 0.3164], ["O", "4i", 0.2056, 0, 0.4593], ["O", "4i", 0.2182, 0, 0.1395], ["O", "8j", 0.0597, 0.2438, 0.6523]], "relaxed_in": "r²SCAN", "before_relaxation": {"source": "a calculated one from the Open Quantum Materials Database", "space_group": "C2/m", "cell": {"a": 7.502, "b": 4.906, "c": 6.831, "beta": 94.58}, "sites": [["Cu", "2a", 0, 0, 0], ["P", "2c", 0, 0, 0.5], ["P", "4i", 0.3379, 0, 0.2866], ["O", "4i", 0.2163, 0, 0.4615], ["O", "4i", 0.2501, 0, 0.0852], ["O", "8j", 0.037, 0.2439, 0.6789]]}}, "notes_on_the_results": {"notes": ["DFT reaches this structure both by itself and after a learned potential has taken the relaxation's first steps. No distortion of lower symmetry was looked for, except any that an order of spins or orbitals brings, so the crystal may be unstable against one.", "The crystal's relaxation moved far from the starting structure.", "Through its 6 O, P1 shares corners with 6 P (P–O–P 138 to 144°). Through its 4 O, P2 shares corners with 3 P (P–O–P 138 to 144°). That count leaves out Cu.", "No moments survive from a start with parallel spins.", "The band gap is indirect, from a point near k = (0.02, 0.54, 0.49) to Γ. The least direct gap lies at Γ. Here k is in the reciprocal axes of the conventional cell."]}, "run_times": {"relaxation_and_ground_state": ["The learned potential PET-MAD, first guess at the structure, which DFT may not use (12 atoms): 19 s on 4 vCPUs (AMD EPYC).", "r²SCAN single point, 3 runs (12 atoms): from 11 s (64 k-points, spin-polarised) to 16 s (256 k-points) on 4 vCPUs (AMD EPYC), summing to 38 s.", "r²SCAN relaxation, 3 runs (12 atoms): from 7 s (42 k-points, 2 steps) to 16 s (64 k-points, 8 steps) on 4 vCPUs (AMD EPYC), summing to 37 s.", "r²SCAN single point with band energies (12 atoms, 64 k-points, bands at 150 k-points): 7 s on 16 vCPUs (AMD EPYC).", "r²SCAN single point with band energies (12 atoms, 64 k-points, bands at 20 k-points): 8 s on 4 vCPUs (AMD EPYC).", "Together these used 8.7 vCPU-minutes."]}}